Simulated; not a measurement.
{"formula": "Cs3ThI7", "space_group": "Cm", "property": "Bader charges", "method": {"name": "r²SCAN+rVV10, with Bader's analysis of the density", "program": "our DFT code", "known_error": "In our tests on over 100 crystals, our DFT code's and VASP's mean charges of an element differed by 0.01 e in the median, and by about 0.3 e at most, in perchlorates, where our DFT code's match a calculation with all the electrons."}, "notes": ["A Bader charge is not an oxidation state: in a salt it's usually smaller, and in an alloy it also counts how the atoms share the space.", "Our own script averages the atoms' charges, and gives any maximum of the density on a bond between two like atoms of a non-metal or metalloid to those atoms.", "The values leave out spin–orbit coupling.", "The remaining notes are on the crystal's structure and ground state.", "The gap of a halide in r²SCAN+rVV10 is typically 25 to 35% too narrow, by our tests.", "With spin–orbit coupling a gap in r²SCAN+rVV10 is usually too narrow, so it needn't be nearer the real one than the gap without."], "structure": {"cell": {"a": 12.846, "b": 11.325, "c": 9.875, "beta": 127.2}, "sites": [["Cs", "2a", 0, 0, 0], ["Cs", "4b", 0.0204, 0.2892, 0.6188], ["Th", "2a", 0.5673, 0, 0.1712], ["I", "2a", 0.3646, 0, 0.2458], ["I", "2a", 0.7219, 0, 1.0235], ["I", "2a", 0.8598, 0, 0.5307], ["I", "4b", 0.1272, 0.2421, 0.3306], ["I", "4b", 0.3734, 0.1714, 0.8597]], "relaxed_in": "r²SCAN+rVV10", "starting_structure": "a calculated one from the Alexandria database"}, "values": {"mean_charges_e": {"Cs": 0.83, "Th": 2.27, "I": -0.68}, "mean_basin_volumes_Å3": {"Cs": 40.6, "Th": 23.2, "I": 53.9}}, "ground_state": {"method": "r²SCAN+rVV10", "program": "our DFT code", "energy_above_hull_meV_per_atom": 83, "magnetic_order": "none"}, "notes_on_the_results": {"notes": ["The basins leave out 9% of the cell, where the density is under 0.001 electrons per bohr³."]}, "run_times": {"this_property": ["Our DFT code, r²SCAN+rVV10 single point with Bader charges (11 atoms, 75 k-points): 37 s on 16 vCPUs (Intel Xeon)."]}}